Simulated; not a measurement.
{"formula": "GdCr3(BO3)4", "space_group": "R32", "property": "orbital make-up of the electronic states", "method": {"name": "r²SCAN+U (U = 1 eV on Cr), with Löwdin's projections of the states", "program": "our DFT code", "known_error": "In our tests on eleven compounds of Cr to Ni, VASP's U, which acts on other orbitals than our DFT code's, gave the d states 1 to 9 points more of the valence edge, in one made the lowest empty state another band's, and moved the d states' centre up by up to 0.4 eV and the anion's p down by up to 0.6 in the five where those were compared, while another choice of orbitals often changes a share by 10 to 60% of itself."}, "notes": ["Our DFT code projects the states on free atoms' orbitals, made orthogonal by Löwdin's method, and our own script averages over energy, so counts and shares are approximate.", "A shell's centre is the mean energy of the middle 80% of its filled states, over all its element's atoms, and its marks are the means around their 10% and 90% points. Its count includes its share of the bonds, so a formally empty shell has one too.", "What a shell has below the lowest energy that is counted, as in the 2s bands of N, O and F, is left out, so its count can be short.", "r²SCAN puts Gd's filled 4f states about 3 eV too high, and its empty ones too low.", "Energies are from the valence-band top, and states are counted down to −12 eV. A shell may have gaps between its marks, so its centre is a mean and needn't be a level. Weight in a distant band can pull a mark far out, and the centre too.", "The U lowers the filled states of the shell that it acts on and raises the empty ones, so these figures depend on its size.", "The shares of the highest filled and the lowest empty state are means over any states that are degenerate with them. Those within 0.3 eV can differ, since a flatter band nearby can outweigh that state.", "The rest of the states lies in shells that aren't named, such as most elements' outer s, or in no orbital, as between the atoms. Most metals' empty p shells aren't projected on, so their neighbours' counts and shares take in part of that weight.", "The d shell of Gd is wide enough to take in part of the neighbours' states, so its weight in the filled states can be too high.", "These states are calculated without spin–orbit coupling, which would split Gd 4f.", "The remaining notes are on the crystal's structure and ground state.", "In our tests on oxides, the gap in r²SCAN with a U missed measured ones by 0.5 eV on average, and was about as often too wide as too narrow.", "r²SCAN+U can choose the wrong magnetic order, or give one to a crystal that really has none."], "values": {"filled_shells": {"Gd 5d": {"electrons_per_atom": 1.1, "centre_eV": -4.05, "lower_mark_eV": -6.7, "upper_mark_eV": -1.6}, "Gd 4f": {"electrons_per_atom": 7.1, "centre_eV": -3.69, "lower_mark_eV": -4.0, "upper_mark_eV": -3.2}, "Cr 3d": {"electrons_per_atom": 4.0, "centre_eV": -2.25, "lower_mark_eV": -6.1, "upper_mark_eV": -0.3}, "B 2p": {"electrons_per_atom": 1.0, "centre_eV": -5.57, "lower_mark_eV": -6.7, "upper_mark_eV": -3.0}, "O 2p": {"electrons_per_atom": 5.0, "centre_eV": -3.92, "lower_mark_eV": -7.0, "upper_mark_eV": -1.4}}, "shares_within_0.3_eV_of_the_valence_band_top_percent": {"Cr 3d": 53, "O 2p": 43, "B 2p": 1, "the rest": 3}, "shares_within_0.3_eV_of_the_conduction_band_bottom_percent": {"Gd 4f": 59, "Cr 3d": 28, "O 2p": 6, "B 2p": 2, "Gd 5d": 1, "the rest": 5}, "shares_of_the_highest_filled_state_percent": {"Cr 3d": 50, "O 2p": 46, "the rest": 4}, "shares_of_the_lowest_empty_state_percent": {"Cr 3d": 74, "O 2p": 7, "Gd 5d": 1, "the rest": 17}, "other_spins_edge_below_the_valence_band_top_eV": 0.93, "other_spins_edge_above_the_conduction_band_bottom_eV": 0.22, "top_and_bottom_have_opposite_spins": false}, "structure": {"cell": {"a": 9.497, "c": 7.505}, "sites": [["Gd", "3a", 0, 0, 0], ["Cr", "9d", 0.4448, 0, 0], ["B", "3b", 0, 0, 0.5], ["B", "9e", 0.5567, 0, 0.5], ["O", "9e", 0.145, 0, 0.5], ["O", "9e", 0.4112, 0, 0.5], ["O", "18f", 0.0289, 0.8139, 0.1832]], "relaxed_in": "r²SCAN+U (U = 1 eV on Cr)", "starting_structure": "a calculated one from the Materials Project"}, "ground_state": {"method": "r²SCAN+U", "program": "our DFT code", "energy_above_hull_meV_per_atom": 9, "magnetic_order": "ferromagnetic"}, "run_times": {"this_property": ["Our DFT code, r²SCAN+U single point with density of states (20 atoms, 5×5×5 k-mesh, 10×10×10 k-mesh for the density of states, spin-polarised): 69 s on 16 vCPUs (AMD EPYC)."]}}